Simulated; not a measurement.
{"formula": "BaCaIr2N2", "space_group": "P-4m2", "property": "plasma frequency and Fermi velocity", "method": {"name": "r²SCAN", "program": "The DFT code and BoltzTraP2 26.3.1", "known_error": "In our tests on 28 metals, its plasma frequencies missed the measured ones by 13% in the median and were mostly too high, most of all in the magnets Fe and FeSn, at 1.7 and 2.6 times the measured."}, "notes": ["BoltzTraP2 interpolated the bands from 440 irreducible k-points. The sums over the Fermi surface are at 300 K, without spin–orbit coupling. The plasma frequency is Drude's, unscreened. All electrons are taken to have one mean free path λ, which isn't calculated. Correlations that make electrons heavier are left out."], "values": {"plasma_frequency_eV": 5.37, "rms_fermi_velocity_1e5_m_per_s": 8.46, "resistivity_times_mean_free_path_1e-16_ohm_m2": 14.9, "lowest_plasma_frequency_eV": 1.27, "highest_plasma_frequency_eV": 6.52, "resistivity_times_mean_free_path_along_best_axis_1e-16_ohm_m2": 10.3, "resistivity_times_mean_free_path_along_worst_axis_1e-16_ohm_m2": 147}, "structure": {"cell": {"a": 3.75, "c": 7.903}, "sites": [["Ba", "1a", 0, 0, 0], ["Ca", "1d", 0, 0, 0.5], ["Ir", "2f", 0.5, 0.5, 0.2841], ["N", "2g", 0, 0.5, 0.2826]], "relaxed_in": "r²SCAN", "starting_structure": "a calculated one from the Open Quantum Materials Database"}, "ground_state": {"method": "r²SCAN", "program": "dft", "energy_above_hull_meV_per_atom": 7, "magnetic_order": "none"}, "notes_on_the_results": {"notes": ["The plasma frequency is 6.52 eV in the ab plane and 1.27 along c, with a root mean square of 5.37. On their own k-mesh, these sums have 0.29 states per eV and atom at the Fermi level.", "The resistivity times λ is 10.3 × 10⁻¹⁶ Ω m² in the ab plane and 147 along c, with a harmonic mean of 14.9."]}, "run_times": {"this_property": ["r²SCAN single point with band energies, 4 runs (6 atoms, 384 k-points): from 14 s (bands at 75 k-points) to 26 s (bands at 320 k-points) on 4 vCPUs (AMD EPYC), summing to 81 s.", "r²SCAN single point with band energies (6 atoms, 384 k-points, bands at 440 k-points): 9 s on 16 vCPUs (AMD EPYC).", "BoltzTraP2, band interpolation and Boltzmann transport, 3 runs (6 atoms, 6 bands): from 9 s (75 irreducible k-points) to 12 s (440 irreducible k-points) on 4 vCPUs (AMD EPYC), summing to 30 s.", "Together these used 9.8 vCPU-minutes."]}}